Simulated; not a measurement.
{"formula": "ZnAu2O4", "space_group": "I4_1/a", "property": "dielectric response", "method": {"name": "r²SCAN perturbation theory, at 0 K", "program": "dft", "known_error": "In our tests against measurements, in r²SCAN, electronic permittivities over 5, in transition metals' compounds, were typically 16% too high (12 crystals)."}, "notes": ["The indices and the reflectance, at normal incidence, hold well below the gap and above the vibrations, and the polarisability is by Clausius and Mossotti's relation. A single permittivity is a mean over directions, and the single index and the reflectance follow from the mean electronic permittivity. The principal indices are listed lowest first, and the birefringence is their spread.", "Tensors have x along a and y in the plane of a and b, and a Born tensor is that of the atom at its site's listed position, with a row for each direction of the field.", "The listed frequencies are harmonic, at Γ and transverse, with each degenerate set given once. Stability away from Γ wasn't calculated.", "The values leave out spin–orbit coupling.", "The remaining notes are on the crystal's structure and ground state.", "The gap of an oxide of Zn, Cd, In or tetravalent Sn in r²SCAN is often half the real one."], "caution": "Some of these results are doubtful; see the notes after them.", "values": {"static_permittivity": null, "electronic_permittivity": 7.74, "ionic_permittivity": null, "refractive_index": 2.78, "principal_refractive_indices": [2.697, 2.697, 2.942], "birefringence": 0.244, "reflectance_below_the_gap": 0.222, "electronic_polarisability_Å3_per_formula_unit": 13.8, "static_permittivity_tensor": null, "electronic_permittivity_tensor": [[7.28, 0, 0], [0, 7.28, 0], [0, 0, 8.65]], "born_charges_e": [{"site": "Au", "mean": 2.04, "tensor": [[2.88, 0.5, -0.25], [0.36, 0.47, 0.16], [0.4, -0.31, 2.78]]}, {"site": "Zn", "mean": 2.64, "tensor": [[2.96, -0.17, 0], [0.17, 2.96, 0], [0, 0, 1.99]]}, {"site": "O", "mean": -1.68, "tensor": [[-1.43, 0.05, 0.72], [0.03, -1.73, -0.61], [0.56, -0.63, -1.89]]}], "infrared_active_frequencies_cm-1": [25, 122, 139, 151, 168, 200, 356, 371, 547, 553, 611, 613], "permittivity_that_each_adds": null, "other_optical_frequencies_cm-1": [39, 107, 160, 169, 227, 236, 283, 311, 390, 464, 499, 516, 550, 572, 589, 618, 622], "highest_polar_longitudinal_frequency_cm-1": 671}, "structure": {"origin_choice": 2, "cell": {"a": 5.663, "c": 10.441}, "sites": [["Au", "8c", 0, 0, 0], ["Zn", "4b", 0, 0.25, 0.625], ["O", "16f", 0.1947, 0.0571, 0.8411]], "relaxed_in": "r²SCAN", "starting_structure": "a guess, made by putting other elements into a structure that a learned potential had relaxed, and scaling its cell"}, "ground_state": {"method": "r²SCAN", "program": "dft", "energy_above_hull_meV_per_atom": 49, "magnetic_order": "none"}, "notes_on_the_results": {"notes": ["The static permittivity is too unsure to count as a result. It rests on a polar vibration so soft, at 25 cm⁻¹, that a small error in the forces would change it by more than a fifth. As calculated, the static permittivity would be 11.1 in the plane of a and b and 73.3 along c, with a mean of 31.8. The polar vibrations' mean frequency, weighted by what each adds and taken over inverse squares, is only roughly 27 cm⁻¹.", "The lowest optical vibration's kinetic energy is 87% Zn and 11% Au, and the highest one's 100% O.", "The structure's symmetry forbids piezoelectricity.", "The remaining notes are on the crystal's structure and ground state.", "The crystal lies 49 meV per atom above another structure of this formula, one from our own calculations in space group C2/m."]}, "run_times": {"this_property": ["r²SCAN DFPT Γ-point phonons, permittivity and Born charges with their ground state (14 atoms, 5×5×5 k-mesh, further k-points of its own for the field's response): 43 s on 16 vCPUs (AMD EPYC).", "r²SCAN DFPT Γ-point phonons with their ground state (14 atoms, 432 k-points): 75 s on 16 vCPUs (AMD EPYC).", "Together these used 31 vCPU-minutes."]}}